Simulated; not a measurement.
{"material": "amorphous Hf₅₂Si₂₆La₂₂ oxide", "family": "amorphous high-κ oxides", "design": {"base": "Hf", "second": "La", "second_percent": 22, "third": "Si", "third_percent": 26, "fourth": null, "fourth_percent": 0, "nitrogen": 0}, "nominal_atomic_percent": {"Hf": 17.99, "La": 7.61, "O": 65.4, "Si": 9.0}, "method": "One cell of this glass, which learned potentials quenched from the melt and DFT then relaxed. One cell's values scatter about the glass's. Springs kept the hot anions from pairing. So fast a quench leaves more disorder than a real glass has, and the composition may really crystallise or unmix. VASP then calculated the cells in r²SCAN+rVV10 at one k-point, without spin. A cell counts as relaxed if no force is over 0.15 eV/Å. A learned potential proposes how the ions follow a strain or a field, and directions in which it slides are pinned. That can leave one cell's modulus a fifth too high. The moduli are Voigt's averages, an upper bound. Neighbours are counted within 1.32 times the cation's usual distance to its three nearest anions, and their means are over the cations. The mean bond length averages each kind of bond's median. The formation energy is from the elements' crystals and molecules, whose runs had their own cutoff and k-meshes, with no correction. The electrons' responses are plain r²SCAN's. The spectrum is of independent electrons on a finer mesh, with the empty bands raised by HSE06's shift. Tauc's line is fitted where α is 30,000 to 200,000 per cm, and no gap is given where it ends well below the cells' lowest transitions. The index is at 633 nm, from ε∞ in a finite field, with that spectrum's dispersion.", "check_against_measurements": {"summary": "Against measurements on dense films and bulk glasses of oxides and oxynitrides, this method's mean error, and its root-mean-square error in a change, were: density 1% low and 5% (45 cases); Young's modulus 18% low and 21% (29 cases); index 1% high and 3% (34 cases); dielectric constant κ 3% low and 37% (76 cases); Tauc gap 13% low and 23% (31 cases, and 1 with no value). Over amorphous materials of all sorts, they were 1% high and 2% for 50 bond lengths, and 1% high and 13% for 53 coordination numbers. No formation energy or thermal conductivity was compared.", "properties": {"density": {"bar": "met", "least_change_taken_as_resolved": "12%"}, "Young's modulus": {"bar": "missed, with an error in a change of 21% (23% among films), against a bar of 11% and 64% for predicting no change", "least_change_taken_as_resolved": "26%"}, "refractive index": {"bar": "missed, with an error in a change of 4.1% among films, against a bar of 3.5% and 19% for predicting no change", "least_change_taken_as_resolved": "7%"}, "dielectric constant κ": {"bar": "missed, with an error in a change of 37% (45% among films), against a bar of 15% and 90% for predicting no change", "least_change_taken_as_resolved": "57%"}, "Tauc gap": {"bar": "missed, with an error in a change of 23%, against a bar of 9% and 39% for predicting no change", "least_change_taken_as_resolved": "26%"}, "mean bond length": {"bar": "missed, with an error in a change of 2.7% among films, against a bar of 2% and 22% for predicting no change", "least_change_taken_as_resolved": "4%"}, "mean coordination number": {"bar": "missed, with an error in a change of 13% (15% among films), against a bar of 10% and 69% for predicting no change", "least_change_taken_as_resolved": "17%"}}}, "atoms_in_the_cell": {"Hf": 18, "La": 6, "O": 63, "Si": 9}, "density_g_per_cm3": 6.693, "youngs_modulus_gpa": 82.901, "mean_coordination": 5.727, "mean_bond_length_angstrom": 2.097, "formation_energy_ev_per_atom": -3.519, "static_dielectric_constant": 14.253, "refractive_index": 1.893, "tauc_gap_ev": 5.916, "bulk_modulus_gpa": 84.437, "shear_modulus_gpa": 31.017, "electronic_dielectric_constant": 3.497, "hse06_gap_between_levels_at_gamma_ev": 5.596, "failures": [], "structure_from_the_learned_potential": {"cubic_cell_side_angstrom": 10.976, "positions_angstrom": {"Hf": [[3.209, 2.64, 5.606], [1.068, 3.236, 2.922], [10.69, 10.89, 9.924], [6.625, 10.45, 4.552], [10.204, 3.559, 0.119], [3.152, 3.801, 8.392], [4.863, 8.856, 6.712], [8.32, 0.712, 7.11], [10.736, 2.865, 7.71], [10.559, 0.232, 2.28], [5.373, 4.622, 10.693], [9.156, 8.16, 4.604], [2.576, 1.865, 0.18], [4.939, 2.68, 2.404], [1.051, 8.249, 2.95], [2.678, 0.632, 7.956], [7.102, 3.568, 8.237], [5.282, 5.771, 6.492]], "La": [[7.531, 1.136, 10.63], [8.394, 8.612, 1.363], [0.488, 10.615, 5.461], [8.134, 8.412, 7.999], [1.752, 5.95, 5.617], [4.771, 7.389, 3.241]], "O": [[4.011, 2.166, 7.494], [0.043, 8.988, 10.537], [6.52, 3.954, 6.252], [9.957, 2.012, 9.729], [4.955, 9.324, 4.776], [1.007, 6.579, 10.358], [8.852, 6.879, 6.164], [8.904, 10.603, 8.784], [0.208, 7.992, 4.909], [6.064, 7.83, 1.303], [0.85, 10.844, 8.259], [5.354, 0.357, 3.069], [10.727, 7.15, 1.817], [9.356, 10.78, 0.614], [3.331, 0.245, 9.957], [7.817, 3.227, 3.955], [8.771, 6.624, 3.238], [7.017, 1.363, 5.538], [9.5, 2.402, 1.739], [6.908, 2.261, 1.816], [2.276, 3.888, 4.321], [6.903, 1.525, 8.445], [5.163, 9.086, 9.894], [3.674, 3.589, 10.417], [6.13, 7.404, 7.406], [1.609, 3.051, 6.887], [6.622, 10.431, 0.924], [7.488, 7.944, 10.166], [9.058, 9.842, 5.869], [4.006, 9.895, 1.067], [1.027, 3.395, 0.835], [10.874, 4.851, 3.202], [2.919, 2.399, 2.206], [5.208, 4.516, 8.502], [6.652, 10.038, 6.662], [1.243, 10.235, 3.136], [2.575, 8.714, 9.897], [8.725, 2.785, 7.35], [5.097, 4.478, 1.7], [10.287, 1.198, 6.631], [7.091, 3.642, 10.279], [7.406, 8.881, 3.709], [8.512, 0.656, 3.3], [0.256, 1.621, 3.654], [5.703, 6.011, 4.638], [5.141, 6.501, 10.299], [2.484, 7.091, 3.751], [0.895, 0.674, 0.573], [10.461, 4.644, 6.586], [2.504, 0.772, 5.838], [3.62, 9.944, 7.672], [10.48, 6.72, 8.118], [1.935, 5.49, 8.2], [3.654, 4.522, 6.428], [4.743, 1.372, 0.774], [8.216, 5.311, 8.103], [10.798, 4.443, 9.322], [3.775, 7.175, 6.31], [9.944, 9.369, 3.015], [9.341, 5.104, 1.027], [1.867, 2.291, 9.25], [5.118, 2.769, 4.457], [2.083, 8.102, 1.258]], "Si": [[5.208, 10.909, 1.504], [3.74, 9.697, 10.406], [5.943, 7.84, 10.662], [9.45, 5.754, 7.17], [0.593, 5.857, 9.007], [9.91, 5.863, 2.359], [1.371, 8.091, 10.812], [8.218, 2.153, 2.761], [6.677, 2.887, 5.071]]}}, "structure_relaxed_by_dft": {"cubic_cell_side_angstrom": 10.96, "positions_angstrom": {"Hf": [[3.233, 2.634, 5.592], [1.075, 3.233, 2.924], [10.667, 10.875, 9.905], [6.681, 10.428, 4.566], [10.189, 3.54, 0.116], [3.146, 3.795, 8.382], [4.869, 8.861, 6.727], [8.288, 0.715, 7.113], [10.735, 2.832, 7.712], [10.551, 0.232, 2.255], [5.357, 4.631, 10.679], [9.139, 8.146, 4.57], [2.575, 1.877, 0.188], [4.937, 2.684, 2.399], [1.051, 8.242, 2.941], [2.666, 0.653, 7.94], [7.086, 3.568, 8.242], [5.275, 5.769, 6.508]], "La": [[7.515, 1.13, 10.616], [8.371, 8.593, 1.348], [0.494, 10.625, 5.432], [8.134, 8.379, 7.988], [1.769, 5.95, 5.605], [4.799, 7.391, 3.261]], "O": [[4.019, 2.171, 7.488], [0.033, 8.968, 10.503], [6.509, 3.942, 6.263], [9.953, 1.986, 9.726], [4.992, 9.312, 4.793], [1.002, 6.556, 10.349], [8.855, 6.866, 6.133], [8.889, 10.575, 8.768], [0.213, 8.009, 4.908], [6.041, 7.811, 1.289], [0.831, 10.861, 8.23], [5.372, 0.345, 3.088], [10.715, 7.137, 1.804], [9.336, 10.755, 0.604], [3.301, 0.256, 9.947], [7.83, 3.224, 3.958], [8.758, 6.609, 3.223], [7.004, 1.37, 5.541], [9.485, 2.373, 1.729], [6.895, 2.261, 1.818], [2.263, 3.881, 4.339], [6.874, 1.531, 8.438], [5.15, 9.097, 9.869], [3.676, 3.567, 10.406], [6.131, 7.401, 7.412], [1.625, 3.002, 6.892], [6.615, 10.407, 0.93], [7.463, 7.924, 10.136], [8.951, 9.852, 5.781], [3.994, 9.88, 1.072], [1.026, 3.387, 0.838], [10.864, 4.848, 3.194], [2.914, 2.399, 2.216], [5.201, 4.531, 8.494], [6.641, 10.042, 6.709], [1.254, 10.229, 3.123], [2.566, 8.697, 9.869], [8.72, 2.776, 7.394], [5.095, 4.487, 1.697], [10.246, 1.196, 6.592], [7.072, 3.637, 10.282], [7.389, 8.845, 3.662], [8.48, 0.637, 3.303], [0.245, 1.617, 3.638], [5.713, 5.988, 4.651], [5.091, 6.507, 10.263], [2.496, 7.096, 3.745], [0.888, 0.669, 0.568], [10.452, 4.612, 6.575], [2.519, 0.77, 5.82], [3.595, 9.938, 7.669], [10.47, 6.704, 8.093], [1.933, 5.478, 8.183], [3.647, 4.513, 6.421], [4.735, 1.365, 0.788], [8.201, 5.314, 8.082], [10.781, 4.421, 9.306], [3.78, 7.174, 6.308], [9.949, 9.348, 2.992], [9.321, 5.083, 1.016], [1.85, 2.303, 9.245], [5.123, 2.783, 4.443], [2.079, 8.106, 1.25]], "Si": [[5.203, 10.886, 1.522], [3.719, 9.693, 10.392], [5.912, 7.834, 10.632], [9.44, 5.731, 7.141], [0.589, 5.837, 8.995], [9.895, 5.847, 2.342], [1.364, 8.074, 10.788], [8.205, 2.142, 2.762], [6.676, 2.895, 5.065]]}}, "run_times": ["melt and quench on the learned potential PET-MAD-S 1.6 (with VASP's single points, to correct its pressure), 6 runs (96 to 101 atoms): 4,659 to 8,753 s each on 4 vCPUs (AMD EPYC, Intel Xeon).", "r²SCAN+rVV10 relaxation in VASP, 6 runs (96 to 101 atoms): 465 to 3,992 s each on 16 vCPUs (AMD EPYC).", "r²SCAN response to a field in VASP, 4 runs (96 to 101 atoms): 1,265 to 2,604 s each on 16 vCPUs (AMD EPYC, Intel Xeon).", "r²SCAN+rVV10 force constants in VASP, 4 runs (96 to 101 atoms): 680 to 2,619 s each on 16 vCPUs (AMD EPYC, Intel Xeon).", "r²SCAN+rVV10 elastic constants in VASP, 6 runs (96 to 101 atoms): 1,608 to 3,398 s each on 16 vCPUs (AMD EPYC, Intel Xeon).", "HSE06 levels in VASP, 4 runs (96 to 101 atoms): 178 to 371 s each on 16 vCPUs (AMD EPYC, Intel Xeon).", "r²SCAN optical spectrum in VASP, 4 runs (96 to 101 atoms): 970 to 1,232 s each on 16 vCPUs (AMD EPYC, Intel Xeon)."]}